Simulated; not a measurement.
{"series": "NH₂, at the dangling bond that H111 leaves in a stack of SiO₂ on Si(001) (model 3), and in stacks of the same bonding, by the channel's share of Ge", "what_changes": "the channel's share of Ge", "about": "These values are gathered from the members' own records, and the series may have further members that aren't given here. A pair of members is compared in the methods that have both. The methods disagree on it if two put it in opposite orders, each by more than any stated margin, and it's otherwise too close to tell if one is within that margin. Signs are counted likewise. A percentage is null where the mean size is within the margin. Agreement between methods doesn't show that they're right.", "quantities": [{"quantity": "the binding energy against the free atoms or radicals, in eV, with the Fermi level at mid-gap in the material that each member names", "methods_and_checks": [{"for": ["25%: a dangling bond on Si, backed by two Si and one O, with Si₀.₇₅Ge₀.₂₅"], "about": "Plane-wave PAW DFT, with waves that fade out about a cutoff of 510 eV and end at 561, the one k-point (¼, ¼, ¼) and 0.01 eV of Gaussian smearing. The meta-GGA r²SCAN and the screened hybrid HSE06 each relaxed all the atoms, at a fixed lattice. The learned potential PET-MAD proposed the forms. Each defect is in its lowest held charge, and a group such as OH is whole unless a note says otherwise. A layer's band edges are calculated apart, in the same functional on a k-mesh, and lined up by the potential at its inner atoms. They are the bulk material's, and lack a thin layer's confinement, though a monolayer's are those of the lone sheet. A crystal's have r²SCAN's shift from spin–orbit coupling, which nothing else has, and a glass's lie in the tails of its bands. Against 10 measured activation energies of H₂'s reaction with dangling bonds and of the H's loss, with zero-point terms, HSE06 was 0.35 eV off on average (16% of their size). That missed our marks, but beat predicting no change between like cases. The others' mean misses were: HISS 0.36 eV (17%), r²SCAN 0.39 eV (18%). At the Si and Ge of a channel, its barriers counted from H₂ in the gas were on average 0.33 eV too low (21%), and its energies to free an H atom 0.48 eV too high (18%). Some of the measured barriers count from H₂ dissolved in the oxide, which could move that first error by 0.1 eV (6%) either way. Those are all in Si, SiGe, SiC or SiO₂, and no other material's, passivant's or step's energy was checked. r²SCAN's anharmonic X–H stretches were on average 2.6% from 12 measured ones, some of them on free surfaces. That failed our check, as it did no better between like cases than predicting no change. Against 10 measured levels of dangling bonds at Si and SiC under SiO₂, HSE06 was 0.58 eV off on average (28% of the gap). That failed our check, as it did no better between like cases than predicting no change. On Si its +1/0 levels were on average 0.31 eV too low (28%), and its 0/−1 levels 0.13 eV too high (12%). On SiC those of a C adatom over a second-layer C, which may not be the measured centre, were 2.01 eV too high (62%). Against 46 measured levels of main-group defects in bulk crystals, placed in the middle of such stacks' channels, HSE06 gave a value for 43, and was 0.13 eV off on average (7% of the gap). That missed our marks, but beat predicting no change between like cases. Against 24 measured levels of transition metals placed likewise, HSE06 was 0.18 eV off on average (13% of the gap). That passed our check. Against 9 measured levels in insulators, which are less surely assigned, HSE06 gave a value for 7, and was 0.54 eV off on average (8% of the insulator's calculated gap), mostly too low. That missed our marks, but beat predicting no change between like cases. Against 36 measured valence offsets at insulators, HSE06 was 0.73 eV off on average (36% of their size), mostly too low. That missed our marks, but beat predicting no change between like cases. HSE06's isotropic hyperfine couplings were a median of 22% from 9 measured ones. That missed our marks, but beat predicting no change between like cases. On SiO₂ on strained Si₀.₇₅Ge₀.₂₅(001): The disorder of so small a cell leaves a built-in field of about 0.5 V/nm in the film, in HSE06, which shifts its levels with depth. The alloy's order has two planes of pure Si and two of half Ge in turn, which a trend with depth will follow. The three planes beside interface 2 have no Ge."}, {"for": ["50%: a dangling bond on Si, backed by one Ge, one O and one Si, with Si₀.₅Ge₀.₅"], "about": "Plane-wave PAW DFT, with waves that fade out about a cutoff of 510 eV and end at 561, the one k-point (¼, ¼, ¼) and 0.01 eV of Gaussian smearing. The meta-GGA r²SCAN and the screened hybrid HSE06 each relaxed all the atoms, at a fixed lattice. The learned potential PET-MAD proposed the forms. Each defect is in its lowest held charge, and a group such as OH is whole unless a note says otherwise. A layer's band edges are calculated apart, in the same functional on a k-mesh, and lined up by the potential at its inner atoms. They are the bulk material's, and lack a thin layer's confinement, though a monolayer's are those of the lone sheet. A crystal's have r²SCAN's shift from spin–orbit coupling, which nothing else has, and a glass's lie in the tails of its bands. Against 10 measured activation energies of H₂'s reaction with dangling bonds and of the H's loss, with zero-point terms, HSE06 was 0.35 eV off on average (16% of their size). That missed our marks, but beat predicting no change between like cases. The others' mean misses were: HISS 0.36 eV (17%), r²SCAN 0.39 eV (18%). At the Si and Ge of a channel, its barriers counted from H₂ in the gas were on average 0.33 eV too low (21%), and its energies to free an H atom 0.48 eV too high (18%). Some of the measured barriers count from H₂ dissolved in the oxide, which could move that first error by 0.1 eV (6%) either way. Those are all in Si, SiGe, SiC or SiO₂, and no other material's, passivant's or step's energy was checked. r²SCAN's anharmonic X–H stretches were on average 2.6% from 12 measured ones, some of them on free surfaces. That failed our check, as it did no better between like cases than predicting no change. Against 10 measured levels of dangling bonds at Si and SiC under SiO₂, HSE06 was 0.58 eV off on average (28% of the gap). That failed our check, as it did no better between like cases than predicting no change. On Si its +1/0 levels were on average 0.31 eV too low (28%), and its 0/−1 levels 0.13 eV too high (12%). On SiC those of a C adatom over a second-layer C, which may not be the measured centre, were 2.01 eV too high (62%). Against 46 measured levels of main-group defects in bulk crystals, placed in the middle of such stacks' channels, HSE06 gave a value for 43, and was 0.13 eV off on average (7% of the gap). That missed our marks, but beat predicting no change between like cases. Against 24 measured levels of transition metals placed likewise, HSE06 was 0.18 eV off on average (13% of the gap). That passed our check. Against 9 measured levels in insulators, which are less surely assigned, HSE06 gave a value for 7, and was 0.54 eV off on average (8% of the insulator's calculated gap), mostly too low. That missed our marks, but beat predicting no change between like cases. Against 36 measured valence offsets at insulators, HSE06 was 0.73 eV off on average (36% of their size), mostly too low. That missed our marks, but beat predicting no change between like cases. HSE06's isotropic hyperfine couplings were a median of 22% from 9 measured ones. That missed our marks, but beat predicting no change between like cases. For SiO₂ on strained Si₀.₅Ge₀.₅(001), the HSE06 barrier for electrons from Si₀.₅Ge₀.₅ into amorphous SiO₂, as a mean over its interfaces, is 0.70 eV (23%) under one laboratory's measurement. On SiO₂ on strained Si₀.₅Ge₀.₅(001): The disorder of so small a cell leaves a built-in field of about 0.5 V/nm in the film, in HSE06, which shifts its levels with depth."}], "members": [{"member": "25%: a dangling bond on Si, backed by two Si and one O, with Si₀.₇₅Ge₀.₂₅", "note": "The stack was built round an H atom at this site, so a larger passivant may have less room than one that was there as the insulator grew.", "HSE06": 3.03, "HISS": 3.1, "r²SCAN": 3.15}, {"member": "50%: a dangling bond on Si, backed by one Ge, one O and one Si, with Si₀.₅Ge₀.₅", "note": "The stack was built round an H atom at this site, so a larger passivant may have less room than one that was there as the insulator grew.", "HSE06": 3.02, "HISS": 3.08, "r²SCAN": 3.14}], "agreement": {"margin": 0.05, "all methods": {"on_each_member's_sign": {"agree": 2, "disagree": 0}, "on_each_pair's_order": {"agree": 0, "disagree": 0, "too_close_to_tell": 1}}, "HISS against HSE06": {"on_each_member's_sign": {"agree": 2, "disagree": 0}, "on_each_pair's_order": {"agree": 0, "disagree": 0, "too_close_to_tell": 1}, "mean_difference": 0.065, "mean_absolute_difference_as_percent_of_the_mean_size": 2.1, "mean_absolute_difference_in_changes_between_members_as_percent_of_their_mean_size": null}, "r²SCAN against HSE06": {"on_each_member's_sign": {"agree": 2, "disagree": 0}, "on_each_pair's_order": {"agree": 0, "disagree": 0, "too_close_to_tell": 1}, "mean_difference": 0.12, "mean_absolute_difference_as_percent_of_the_mean_size": 4.0, "mean_absolute_difference_in_changes_between_members_as_percent_of_their_mean_size": null}}}, {"quantity": "the energy that passivation takes up, in eV, with atoms exchanged with their elements and the Fermi level at mid-gap in the material that each member names", "methods_and_checks": [{"for": ["25%: a dangling bond on Si, backed by two Si and one O, with Si₀.₇₅Ge₀.₂₅"], "about": "Plane-wave PAW DFT, with waves that fade out about a cutoff of 510 eV and end at 561, the one k-point (¼, ¼, ¼) and 0.01 eV of Gaussian smearing. The meta-GGA r²SCAN and the screened hybrid HSE06 each relaxed all the atoms, at a fixed lattice. The learned potential PET-MAD proposed the forms. Each defect is in its lowest held charge, and a group such as OH is whole unless a note says otherwise. A layer's band edges are calculated apart, in the same functional on a k-mesh, and lined up by the potential at its inner atoms. They are the bulk material's, and lack a thin layer's confinement, though a monolayer's are those of the lone sheet. A crystal's have r²SCAN's shift from spin–orbit coupling, which nothing else has, and a glass's lie in the tails of its bands. Against 10 measured activation energies of H₂'s reaction with dangling bonds and of the H's loss, with zero-point terms, HSE06 was 0.35 eV off on average (16% of their size). That missed our marks, but beat predicting no change between like cases. The others' mean misses were: HISS 0.36 eV (17%), r²SCAN 0.39 eV (18%). At the Si and Ge of a channel, its barriers counted from H₂ in the gas were on average 0.33 eV too low (21%), and its energies to free an H atom 0.48 eV too high (18%). Some of the measured barriers count from H₂ dissolved in the oxide, which could move that first error by 0.1 eV (6%) either way. Those are all in Si, SiGe, SiC or SiO₂, and no other material's, passivant's or step's energy was checked. r²SCAN's anharmonic X–H stretches were on average 2.6% from 12 measured ones, some of them on free surfaces. That failed our check, as it did no better between like cases than predicting no change. Against 10 measured levels of dangling bonds at Si and SiC under SiO₂, HSE06 was 0.58 eV off on average (28% of the gap). That failed our check, as it did no better between like cases than predicting no change. On Si its +1/0 levels were on average 0.31 eV too low (28%), and its 0/−1 levels 0.13 eV too high (12%). On SiC those of a C adatom over a second-layer C, which may not be the measured centre, were 2.01 eV too high (62%). Against 46 measured levels of main-group defects in bulk crystals, placed in the middle of such stacks' channels, HSE06 gave a value for 43, and was 0.13 eV off on average (7% of the gap). That missed our marks, but beat predicting no change between like cases. Against 24 measured levels of transition metals placed likewise, HSE06 was 0.18 eV off on average (13% of the gap). That passed our check. Against 9 measured levels in insulators, which are less surely assigned, HSE06 gave a value for 7, and was 0.54 eV off on average (8% of the insulator's calculated gap), mostly too low. That missed our marks, but beat predicting no change between like cases. Against 36 measured valence offsets at insulators, HSE06 was 0.73 eV off on average (36% of their size), mostly too low. That missed our marks, but beat predicting no change between like cases. HSE06's isotropic hyperfine couplings were a median of 22% from 9 measured ones. That missed our marks, but beat predicting no change between like cases. On SiO₂ on strained Si₀.₇₅Ge₀.₂₅(001): The disorder of so small a cell leaves a built-in field of about 0.5 V/nm in the film, in HSE06, which shifts its levels with depth. The alloy's order has two planes of pure Si and two of half Ge in turn, which a trend with depth will follow. The three planes beside interface 2 have no Ge."}, {"for": ["50%: a dangling bond on Si, backed by one Ge, one O and one Si, with Si₀.₅Ge₀.₅"], "about": "Plane-wave PAW DFT, with waves that fade out about a cutoff of 510 eV and end at 561, the one k-point (¼, ¼, ¼) and 0.01 eV of Gaussian smearing. The meta-GGA r²SCAN and the screened hybrid HSE06 each relaxed all the atoms, at a fixed lattice. The learned potential PET-MAD proposed the forms. Each defect is in its lowest held charge, and a group such as OH is whole unless a note says otherwise. A layer's band edges are calculated apart, in the same functional on a k-mesh, and lined up by the potential at its inner atoms. They are the bulk material's, and lack a thin layer's confinement, though a monolayer's are those of the lone sheet. A crystal's have r²SCAN's shift from spin–orbit coupling, which nothing else has, and a glass's lie in the tails of its bands. Against 10 measured activation energies of H₂'s reaction with dangling bonds and of the H's loss, with zero-point terms, HSE06 was 0.35 eV off on average (16% of their size). That missed our marks, but beat predicting no change between like cases. The others' mean misses were: HISS 0.36 eV (17%), r²SCAN 0.39 eV (18%). At the Si and Ge of a channel, its barriers counted from H₂ in the gas were on average 0.33 eV too low (21%), and its energies to free an H atom 0.48 eV too high (18%). Some of the measured barriers count from H₂ dissolved in the oxide, which could move that first error by 0.1 eV (6%) either way. Those are all in Si, SiGe, SiC or SiO₂, and no other material's, passivant's or step's energy was checked. r²SCAN's anharmonic X–H stretches were on average 2.6% from 12 measured ones, some of them on free surfaces. That failed our check, as it did no better between like cases than predicting no change. Against 10 measured levels of dangling bonds at Si and SiC under SiO₂, HSE06 was 0.58 eV off on average (28% of the gap). That failed our check, as it did no better between like cases than predicting no change. On Si its +1/0 levels were on average 0.31 eV too low (28%), and its 0/−1 levels 0.13 eV too high (12%). On SiC those of a C adatom over a second-layer C, which may not be the measured centre, were 2.01 eV too high (62%). Against 46 measured levels of main-group defects in bulk crystals, placed in the middle of such stacks' channels, HSE06 gave a value for 43, and was 0.13 eV off on average (7% of the gap). That missed our marks, but beat predicting no change between like cases. Against 24 measured levels of transition metals placed likewise, HSE06 was 0.18 eV off on average (13% of the gap). That passed our check. Against 9 measured levels in insulators, which are less surely assigned, HSE06 gave a value for 7, and was 0.54 eV off on average (8% of the insulator's calculated gap), mostly too low. That missed our marks, but beat predicting no change between like cases. Against 36 measured valence offsets at insulators, HSE06 was 0.73 eV off on average (36% of their size), mostly too low. That missed our marks, but beat predicting no change between like cases. HSE06's isotropic hyperfine couplings were a median of 22% from 9 measured ones. That missed our marks, but beat predicting no change between like cases. For SiO₂ on strained Si₀.₅Ge₀.₅(001), the HSE06 barrier for electrons from Si₀.₅Ge₀.₅ into amorphous SiO₂, as a mean over its interfaces, is 0.70 eV (23%) under one laboratory's measurement. On SiO₂ on strained Si₀.₅Ge₀.₅(001): The disorder of so small a cell leaves a built-in field of about 0.5 V/nm in the film, in HSE06, which shifts its levels with depth."}], "members": [{"member": "25%: a dangling bond on Si, backed by two Si and one O, with Si₀.₇₅Ge₀.₂₅", "note": "The stack was built round an H atom at this site, so a larger passivant may have less room than one that was there as the insulator grew.", "HSE06": -1.55, "HISS": -1.74, "r²SCAN": -1.67}, {"member": "50%: a dangling bond on Si, backed by one Ge, one O and one Si, with Si₀.₅Ge₀.₅", "note": "The stack was built round an H atom at this site, so a larger passivant may have less room than one that was there as the insulator grew.", "HSE06": -1.54, "HISS": -1.73, "r²SCAN": -1.66}], "agreement": {"margin": 0.05, "all methods": {"on_each_member's_sign": {"agree": 2, "disagree": 0}, "on_each_pair's_order": {"agree": 0, "disagree": 0, "too_close_to_tell": 1}}, "HISS against HSE06": {"on_each_member's_sign": {"agree": 2, "disagree": 0}, "on_each_pair's_order": {"agree": 0, "disagree": 0, "too_close_to_tell": 1}, "mean_difference": -0.19, "mean_absolute_difference_as_percent_of_the_mean_size": 12.3, "mean_absolute_difference_in_changes_between_members_as_percent_of_their_mean_size": null}, "r²SCAN against HSE06": {"on_each_member's_sign": {"agree": 2, "disagree": 0}, "on_each_pair's_order": {"agree": 0, "disagree": 0, "too_close_to_tell": 1}, "mean_difference": -0.12, "mean_absolute_difference_as_percent_of_the_mean_size": 7.8, "mean_absolute_difference_in_changes_between_members_as_percent_of_their_mean_size": null}}}]}